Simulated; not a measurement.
{"formula": "KAs4O6I", "space_group": "P6/mmm", "property": "spin–orbit splittings at the band edges", "method": {"name": "r²SCAN with spin–orbit coupling", "program": "dft", "known_error": "In our tests on 11 semiconductors with no atom heavier than tellurium, r²SCAN's split-off energies were typically 5% under the measured ones (in Carrier and Wei, arXiv:cond-mat/0403409), while its gaps are usually too narrow, and its spin splittings have had only one test against measurement (Sakano et al., arXiv:1205.3005)."}, "notes": ["The bands, and so the gap, were made self-consistent with spin–orbit coupling, with no atom moved.", "The crystal has an inversion, which with time reversal keeps every level twofold, so no band's spins are split.", "The remaining notes are on the crystal's structure and ground state.", "The gap in r²SCAN+rVV10 is typically 20 to 30% too narrow, by our tests."], "values": {"r²SCAN_gap_without_the_coupling_eV": 3.07, "r²SCAN_gap_with_the_coupling_eV": 3.0, "valence_top_at": "L", "conduction_bottom_at": "Γ", "valence_spin_splitting_meV": 0, "valence_spin_splitting_coefficient_α_eV_Å": 0, "conduction_spin_splitting_meV": 0, "conduction_spin_splitting_coefficient_α_eV_Å": 0}, "structure": {"cell": {"a": 5.276, "c": 9.009}, "sites": [["K", "1a", 0, 0, 0], ["As", "4h", "1/3", "2/3", 0.2837], ["O", "6i", 0.5, 0, 0.1755], ["I", "1b", 0, 0, 0.5]], "relaxed_in": "r²SCAN+rVV10", "starting_structure": "a measured one from the Crystallography Open Database"}, "ground_state": {"method": "r²SCAN+rVV10", "program": "dft", "energy_above_hull_meV_per_atom": 0, "magnetic_order": "none"}, "notes_on_the_results": {"notes": ["Without the coupling, the conduction edge at Γ has three levels within 12 meV. With it, the second pair of levels there lies 22 meV higher than the first, and the third 74 meV higher. The closest fit to one threefold level has a split-off energy of 47 meV. That doesn't count as a value, since the fit misses one of the levels by 23 meV.", "Without the coupling, the valence edge isn't a threefold level that lies clear of the other bands, so it gets no split-off energy."]}, "run_times": {"this_property": ["r²SCAN single point, 2 runs (12 atoms): 7 s (75 k-points) and 7 s (196 k-points) on 4 vCPUs (AMD EPYC).", "r²SCAN single point with band energies, 3 runs (12 atoms, 75 k-points): from 7 s (bands at 9 k-points) to 13 s (bands at 49 k-points) on 4 vCPUs (AMD EPYC), summing to 28 s.", "r²SCAN+SOC single point with band energies (12 atoms, 75 k-points, with a search for the band edges over many further k-points): 11 s on 16 vCPUs (AMD EPYC).", "Together these used 5.7 vCPU-minutes."]}}